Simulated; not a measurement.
{"formula": "ScCu2In", "space_group": "Fm-3m", "property": "electron–phonon coupling and superconductivity", "method": {"name": "Harmonic phonons and their coupling to the electrons by linear response in r²SCAN, without spin–orbit coupling, and then the isotropic Eliashberg equations, with an assumed μ* of 0.13, the conventional value (arXiv:cond-mat/9604124), which we take at the phonons' root mean square energy", "program": "dft", "known_error": "In our tests on 39 superconductors it gave 0.3 to 5.5 times the measured transition temperature, and typically 1.3 times, on 20 its λ was typically 1.5 times the value inferred from experiment, and a few metals that hardly superconduct, or don't, got transitions of up to 12 K."}, "notes": ["The mesh of phonons stands for a supercell 13 Å wide. The electrons' smearing of 0.4 eV, with which the phonons were calculated, can hide a weak charge-density wave. For the sums over the Fermi surface, the phonons and their coupling were interpolated onto a much denser mesh.", "A transition temperature of zero means that none was found down to 0.1 K."], "caution": "Some of these results are doubtful; see the notes after them.", "values": {"electron_phonon_coupling_lambda": 0.29, "lambda_by_the_element_that_moves": {"Sc": 0.06, "Cu": 0.16, "In": 0.07}, "three_lowest_branches_share_of_lambda_percent": 43, "most_strongly_coupled_share_of_the_zone_that_gives_half_of_lambda_percent": 39, "superconducting_temperature_K": 0.0, "superconducting_temperature_at_other_mu_star_K": {"0.10": 0, "0.16": 0}, "superconducting_temperature_anisotropic_K": 0.0, "sommerfeld_coefficient_with_phonon_enhancement_mJ_per_K2_per_mol_of_formula_units": 4.7, "states_of_both_spins_at_fermi_level_per_eV_per_atom": 0.39, "plasma_energy_eV": 5.0, "root_mean_square_fermi_speed_1e6_m_per_s": 0.63, "coupling_weighted_logarithmic_mean_phonon_energy_meV": 14, "coupling_weighted_root_mean_square_phonon_energy_meV": 17, "lambda_times_mean_square_phonon_energy_meV2": 85, "phonon_energy_below_which_half_of_lambda_lies_meV": 13, "highest_phonon_energy_meV": 30}, "structure": {"cell": {"a": 6.362}, "sites": [["Sc", "4a", 0, 0, 0], ["Cu", "8c", 0.25, 0.25, 0.25], ["In", "4b", 0.5, 0.5, 0.5]], "relaxed_in": "r²SCAN", "starting_structure": "a measured one from the Crystallography Open Database"}, "ground_state": {"method": "r²SCAN", "program": "dft", "energy_above_hull_meV_per_atom": 9, "magnetic_order": "none"}, "notes_on_the_results": {"notes": ["The density of states is averaged over much less than 0.1 eV, and a mean over that range differs from it.", "With an eighth of the points on the mesh for the Fermi surface, λ comes out 4% lower. The full mesh's density of states is within 3% of the converged one. There were 2 runs, in which the phonons' mesh, the k-points and the Fermi surface's mesh stood for supercells of the following widths. At 13, 40 and 99 Å, the Fermi surface wasn't well resolved, and λ was 0.31. The run at 13, 40 and 135 Å gave this result. The phonons' own mesh wasn't refined. The phonons were calculated directly at none of the wavevectors that would double the primitive cell, so an instability there could be missed."]}, "run_times": {"this_property": ["r²SCAN single point (4 atoms, 5×5×5 k-mesh): 3 s on 4 vCPUs (Intel Xeon 6975P-C).", "r²SCAN relaxation, 2 runs (4 atoms, 4 steps): 7 s (9×9×9 k-mesh) and 10 s (15×15×15 k-mesh) on 4 vCPUs (Intel Xeon).", "r²SCAN DFPT electron–phonon coupling with its ground state, Boltzmann resistivity and Eliashberg equations, 2 runs (4 atoms, 9×9×9 k-mesh, 3×3×3 q-mesh): 9.6 min (22×22×22 fine k- and q-mesh) and 11 min (30×30×30 fine k- and q-mesh) on 16 vCPUs (AMD EPYC).", "Together these used 5.6 vCPU-hours."]}}